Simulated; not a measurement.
{"formula": "Sr2MgCu3Sn4", "space_group": "P-4m2", "property": "Mössbauer parameters", "of": {"nucleus": "119Sn"}, "method": {"name": "r²SCAN", "program": "dft", "known_error": "In our tests its isomer shifts missed 27 measured ones by 0.12 mm/s on average, and its splittings were typically a quarter off, and too large for tin(II)."}, "notes": ["The parameters are for atoms at rest. Velocities are for the γ ray of 23.87 keV. The splitting has the sign of eQVzz, for the excited level's tabulated quadrupole moment Q of −132 mb (Stone, IAEA, INDC(NDS)-0833, 2021). A site's number counts its element's sites in the structure's order.", "The isomer shift is against CaSnO₃ or SnO₂, from the density at the nucleus by a straight line that is fitted to the measured shifts of 27 sites. How well it ranks similar crystals hasn't been tested.", "Spin–orbit coupling is left out, which can move the gradients at and beside Sn. In our tests it moved some heavy elements' by next to nothing, and Bi's in Bi₂Se₃ by over half."], "structure": {"cell": {"a": 4.523, "c": 11.391}, "sites": [["Sr", "2g", 0, 0.5, 0.2546], ["Mg", "1a", 0, 0, 0], ["Cu", "1b", 0.5, 0.5, 0], ["Cu", "2g", 0, 0.5, 0.6296], ["Sn", "1c", 0.5, 0.5, 0.5], ["Sn", "1d", 0, 0, 0.5], ["Sn", "2g", 0, 0.5, 0.8571]], "relaxed_in": "r²SCAN", "starting_structure": "a calculated one from the Alexandria database"}, "values": {"sites": {"Sn1": {"isomer_shift_mm_per_s": 2.05, "quadrupole_splitting_mm_per_s": 1.31, "Vzz_1e21_V_per_m2": -15.8, "asymmetry": 0, "Vzz_axis": "along c"}, "Sn2": {"isomer_shift_mm_per_s": 2.05, "quadrupole_splitting_mm_per_s": 1.43, "Vzz_1e21_V_per_m2": -17.3, "asymmetry": 0, "Vzz_axis": "along c"}, "Sn3": {"isomer_shift_mm_per_s": 1.87, "quadrupole_splitting_mm_per_s": -0.59, "Vzz_1e21_V_per_m2": 6.67, "asymmetry": 0.66, "Vzz_axis": "at right angles to c"}}, "mean_isomer_shift_mm_per_s": 1.96}, "ground_state": {"method": "r²SCAN", "program": "dft", "energy_above_hull_meV_per_atom": 36, "magnetic_order": "none"}, "notes_on_the_results": {"notes": ["By Löwdin's projections, Sn1's valence shell holds 1.47 s and 2.91 p electrons, of which the p orbital along the axis of Vzz holds 1.14 electrons, and the two across it 0.88 each on average; Sn2's valence shell holds 1.47 s and 2.91 p electrons, of which the p orbital along the axis of Vzz holds 1.15 electrons, and the two across it 0.88 each on average; Sn3's valence shell holds 1.47 s and 3.55 p electrons, of which the p orbital along the axis of Vzz holds 1.12 electrons, and the two across it 1.21 each on average. These counts move charge from anions to cations, so they compare only between sites with like neighbours, and to about 0.03 electron. In our tests such counts followed large changes of a gradient, but not always those of about 10%. In a few test crystals an s electron was worth about +3.6 mm/s of shift, and a p electron −0.4."]}, "run_times": {"this_property": ["r²SCAN single point with electric field gradients (10 atoms, 1,620 k-points): 34 s on 16 vCPUs (Intel Xeon).", "r²SCAN single point with electric field gradients (10 atoms, 784 k-points): 89 s on 4 vCPUs (Intel Xeon).", "r²SCAN single point (10 atoms, 384 k-points): 68 s on 4 vCPUs (Intel Xeon).", "Together these used 20 vCPU-minutes."]}}